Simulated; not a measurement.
{"formula": "LiCa2Si3", "space_group": "Pnnm", "property": "surface energy and work function", "of": {"face": "(1 0 0)", "terminations": ["half a plane of Li, with Ca at 0.40 Å beneath it as cut", "half a plane of Li, with Si at 0.33 Å beneath it as cut"]}, "method": {"name": "r²SCAN on a slab", "program": "dft", "known_error": "In our r²SCAN tests, work functions were 0.2 eV too low on average and up to 0.7 (37 faces of 16 crystals), and five elements' mean surface energies within 21% of measurement; compounds' are untested."}, "notes": ["The surface stress is rough: in our test on one face of a metal, it went from 0.8 to 1.9 N/m with the mesh and the thickness.", "The cut leaves half of one plane on each side, and a face that ends in a whole plane can have very different values.", "The slab's two sides differ, so its energy and stress are their means, and any pair of numbers is in the order of the terminations.", "The slab is bare and stoichiometric. A learned potential (PET-OMat) chose its cut and starting positions, from which r²SCAN relaxed it, with its middle held. A reconstruction may have been missed, and no other thickness was tried."], "caution": "Some of these results are doubtful; see the notes after them.", "values": {"mean_surface_energy_J_per_m2": 1.12, "work_function_eV": [3.25, 3.78], "mean_tensile_surface_stress_averaged_over_directions_N_per_m": 0.8, "outer_atoms_move_out_from_slab_middle_A": [{"Li": 0.18}, {"Li": 0.09}]}, "structure": {"cell": {"a": 10.496, "b": 11.23, "c": 4.378}, "sites": [["Li", "4g", 0.1398, 0.2186, 0], ["Ca", "4g", 0.178, 0.9265, 0], ["Ca", "4g", 0.4495, 0.1507, 0], ["Si", "4g", 0.1081, 0.4609, 0], ["Si", "4g", 0.2446, 0.6329, 0], ["Si", "4g", 0.4651, 0.5985, 0]], "relaxed_in": "r²SCAN", "starting_structure": "a measured one from the Crystallography Open Database", "slab": {"atoms": 48, "thickness_A": 10.5, "surface_cell": {"a": 8.76, "b": 11.23, "gamma": 90.0}}}, "ground_state": {"method": "r²SCAN", "program": "dft", "energy_above_hull_meV_per_atom": 0, "magnetic_order": "none"}, "notes_on_the_results": {"notes": ["The cut breaks 16.3 Ca–Si (3.00 to 3.28 Å), 6.1 Li–Ca (3.31 to 3.34 Å), 5.1 Li–Si (2.68 to 2.80 Å) and 4.1 Si–Si (2.35 to 2.41 Å) bonds per nm², besides 5.1 Li–Ca (3.71 to 3.73 Å) contacts, for the two new faces together.", "Another cut of this face gives 1.1 J/m², as the mean of its two sides.", "Another cut of this face, which the learned potential puts about as low or lower, wasn't calculated to the end or failed a check.", "The remaining notes are on the crystal's structure and ground state.", "Learned potentials relaxed some other structures of this formula and put them higher, and DFT didn't calculate them, so one may still be lower."]}, "run_times": {"this_property": ["The learned potential PET-OMat, first guess at the structure, which DFT may not use (24 atoms): 9 s on 4 vCPUs (AMD EPYC).", "The learned potential PET-OMat, screening and relaxations of candidate slabs, 3 runs (at most 112 atoms): from 63 s (1 face) to 9.5 min (14 faces) on 16 vCPUs (AMD EPYC), summing to 13 min.", "r²SCAN relaxation in a fixed cell, 5 runs (cell with vacuum): from 31 s (24 atoms, 36 k-points, 4 steps) to 85 s (48 atoms, 20 k-points, 7 steps) on 16 vCPUs (AMD EPYC), summing to 4.5 min.", "r²SCAN single point, 9 runs: from 25 s (24 atoms, 455 k-points) to 83 s (48 atoms, 52 k-points, cell with vacuum) on 16 vCPUs (AMD EPYC), summing to 6.3 min.", "Together these used 6.3 vCPU-hours.", "These runs were for 5 cuts of its faces together."]}}